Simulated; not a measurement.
{"formula": "Sc4PdCu2Zn", "space_group": "R-3m", "property": "electric field gradients and quadrupole couplings", "method": {"name": "r²SCAN", "program": "our DFT code", "known_error": "In our tests on 74 crystals, 83 quadrupole couplings of various elements lay typically 10% from the measured ones, and within 25% four times in five, though small ones can be far off."}, "notes": ["The gradients are for atoms at rest. Vzz is the tensor's principal value of largest size. A coupling is the size of eQVzz/h, for the isotope's tabulated quadrupole moment Q (Stone, IAEA, INDC(NDS)-0833, 2021). A site's number counts its element's sites in the structure's order.", "The gradient at Pd is what is left of large parts that cancel. In our repeats of gradients over 0.3 × 10²¹ V/m² that passed our other checks, our DFT code's and VASP's sizes differed by over a quarter at 3 of 36 sites of Pd and 12 of 55 of Pt."], "caution": "Some of these results are doubtful; see the notes after them.", "structure": {"cell": {"a": 4.63, "c": 22.743}, "sites": [["Sc", "6c", 0, 0, 0.1237], ["Sc", "6c", 0, 0, 0.3741], ["Pd", "3a", 0, 0, 0], ["Cu", "6c", 0, 0, 0.2461], ["Zn", "3b", 0, 0, 0.5]], "relaxed_in": "r²SCAN", "starting_structure": "a calculated one from the Alexandria database"}, "values": {"sites": {"Sc1": {"Vzz_1e21_V_per_m2": -0.26, "asymmetry": 0.0, "isotope": "45Sc", "quadrupole_coupling_size_MHz": 1.37, "highest_NQR_line_MHz": 0.294}, "Sc2": {"Vzz_1e21_V_per_m2": 0.13, "asymmetry": 0.0, "isotope": "45Sc", "quadrupole_coupling_size_MHz": 0.666, "highest_NQR_line_MHz": 0.143}, "Pd": {"Vzz_1e21_V_per_m2": -0.39, "asymmetry": 0.0, "isotope": "105Pd", "quadrupole_coupling_size_MHz": 6.21, "highest_NQR_line_MHz": 1.86}, "Cu": {"Vzz_1e21_V_per_m2": 0.25, "asymmetry": 0.0, "Vzz_axis": "along c (towards a neighbouring Sc)", "isotope": "63Cu", "quadrupole_coupling_size_MHz": 1.34, "highest_NQR_line_MHz": 0.668}, "Zn": {"Vzz_1e21_V_per_m2": -0.84, "asymmetry": 0.0, "isotope": "67Zn", "quadrupole_coupling_size_MHz": 2.48, "highest_NQR_line_MHz": 0.743}}}, "ground_state": {"method": "r²SCAN", "program": "our DFT code", "energy_above_hull_meV_per_atom": 2, "magnetic_order": "none"}, "notes_on_the_results": {"notes": ["By Löwdin's projections, Cu's d orbitals hold 9.70 electrons, and dxy + dx²−y² − (dxz + dyz)/2 − dz² is 0.00, with z along the axis of Vzz. These counts move charge from anions to cations, so they compare only between sites with like neighbours, and to about 0.03 electron. A positive imbalance makes Vzz more positive, but uneven p orbitals, which aren't counted, often outweigh it.", "At Sc1, Sc2, Pd and Zn, a coarser mesh of k-points may change the gradient by up to a quarter, or by 0.04 × 10²¹ V/m² where it is small."]}, "run_times": {"this_property": ["Our DFT code, r²SCAN single point with electric field gradients (8 atoms, 2,916 k-points): 18 s on 16 vCPUs (AMD EPYC).", "Our DFT code, r²SCAN single point with electric field gradients (8 atoms, 1,372 k-points): 27 s on 4 vCPUs (AMD EPYC).", "Our DFT code, r²SCAN single point (8 atoms, 784 k-points): 24 s on 4 vCPUs (AMD EPYC).", "Together these used 8.2 vCPU-minutes."]}}